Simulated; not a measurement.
{"material": "V₂AlC on diamond(111)", "family": "contacts to diamond", "design": {"semiconductor": "diamond", "face": "(111)", "contact": "V2AlC", "termination": null}, "name": "V₂AlC on diamond(111)", "semiconductor": "diamond", "semiconductor_face": "(111)", "contact": "V2AlC", "contact_structure": "MAX phase", "contact_space_group": "P6_3/mmc", "spin": "none, so any magnetic order is left out", "terminating_element": null, "segregated_element": null, "method": "Periodic cells of alternating semiconductor and contact, each with two interfaces and its own orientation of the contact, which takes the strain. The learned potential PET-MAD chose each cell's endings and arrangement. Our DFT code then relaxed all but the semiconductor's middle in r²SCAN (PAW, 480 eV). A barrier joins r²SCAN's Fermi level to the bulk's HSE06 band edges through the electrostatic potential in that middle, with spin–orbit coupling in the valence edge. It and the interface energy are means of the cell's two interfaces. The interface energy is against the bulk semiconductor and the strained contact, whose strain energy is the learned potential's, at the chemical potentials given, which are in the middle of any range that is left free, and against the pure element for any added atoms. That with no reservoir has each cell at the potentials that favour it least, of those that the two crystals allow. A relaxation has settled once its forces are under 0.12 eV/Å and the next step promises under 0.03 eV, or once they are under 0.35 eV/Å and two steps have gained under 0.03 eV.", "check_against_measurements": {"summary": "This method failed its comparison with measurements on such contacts. Against published hole barriers of 38 contacts on bare or terminated diamond, it was 0.62 eV off (root mean square), and 0.31 eV too high on average. The difference between two contacts or terminations was 0.66 eV off, which ties with the 0.67 eV of predicting none. Compounds and interface energies are unchecked. That comparison came before terminated faces were made to keep their order, and a rerun of most of those cases was no better. The calculated gap is 5.30 eV, against a measured 5.47 (as quoted by Baumann and Nemanich, Journal of Applied Physics 83, 2072, 1998). So these values are this method's, and aren't known to be a real contact's.", "properties": {}}, "notes": ["every interface is clean and at 0 K; the search lets the outer 3 to 4 Å of each crystal mix, which for a reactive metal can take up most or all of the contact, as that may be only 11 Å thick", "the search is short and can miss the lowest arrangement, and the barriers have no image lowering or band bending", "the k-mesh is shifted to leave out the zone's centre, so states at a band's very edge aren't sampled; a negative barrier means that the Fermi level lies in the band, and its size is rough", "VASP supplied the band edges' small steps from the k-mesh to the true extrema, and the spin–orbit shift"], "electron_barrier_eV": 4.27, "hole_barrier_eV": 1.03, "hse06_band_gap_eV": 5.3, "interface_energy_J_per_m2": 2.1, "interface_energy_with_no_reservoir_J_per_m2": 3.48, "values_are": "means over the cells", "cells_without_a_result": 0, "barrier_standard_error_eV": 0.1, "barrier_standard_error_is": "from the 0.14 eV by which such a contact's cells usually scatter", "chemical_potentials_against_the_elements_eV": {"C": 0.0, "V": -0.62, "Al": -1.24}, "cells": [{"contact_face": "(0001)", "contact_strains_percent": [0.8, 0.8], "area_angstrom2": 22.0, "formula": "C84Al9V24", "electron_barrier_eV": 4.26, "hole_barrier_eV": 1.03, "interface_energy_J_per_m2": 1.94, "k_mesh": [6, 6, 1], "largest_force_eV_per_angstrom": 0.233, "relaxation_settled": true, "thickest_mixed_layer_angstrom": 0.0, "contact_atoms": 45, "contact_atoms_over_3.6_angstrom_from_the_semiconductors": 33, "structure_from_the_learned_potential": {"lattice_angstrom": [[5.035, 0.0, 0.0], [-2.518, 4.361, 0.0], [2.503, -1.447, 42.668]], "species": ["V", "V", "V", "C", "C", "C", "V", "V", "V", "C", "C", "C", "C", "C", "C", "C", "C", "C", "C", "C", "C", "C", "C", "C", "C", "C", "C", "C", "C", "C", "C", "C", "C", "C", "C", "C", "C", "C", "C", "C", "C", "C", "C", "C", "C", "C", "C", "C", "C", "C", "C", "C", "C", "C", "C", "C", "C", "C", "C", "C", "C", "C", "C", "C", "C", "C", "C", "C", "C", "C", "C", "C", "C", "C", "C", "C", "C", "C", "C", "C", "C", "V", "V", "V", "C", "C", "C", "V", "V", "V", "Al", "Al", "Al", "V", "V", "V", "C", "C", "C", "V", "V", "V", "Al", "Al", "Al", "V", "V", "V", "C", "C", "C", "V", "V", "V", "Al", "Al", "Al"], "cartesian_positions_angstrom": [[0.813, 2.883, -12.604], [0.854, 0.016, -12.604], [3.386, 1.413, -12.604], [-0.822, 2.892, -11.485], [4.196, -0.005, -11.484], [1.677, 1.428, -11.484], [2.524, 2.891, -10.533], [2.525, -0.011, -10.313], [0.005, 1.442, -10.253], [1.282, 0.71, -8.478], [0.007, 2.906, -8.479], [3.769, 0.707, -8.475], [2.525, 2.9, -8.471], [0.01, 1.437, -8.012], [-1.258, 3.623, -7.976], [2.528, 1.454, -7.972], [1.269, 3.613, -7.972], [-1.255, 3.626, -6.412], [0.005, 1.444, -6.416], [2.524, 1.442, -6.409], [1.264, 3.622, -6.41], [3.781, 2.171, -5.911], [0.003, -0.01, -5.913], [1.262, 2.169, -5.911], [2.524, -0.012, -5.901], [-0.003, -0.001, -4.364], [-1.258, 2.179, -4.364], [1.254, 2.172, -4.362], [2.517, -0.006, -4.357], [1.257, 0.722, -3.847], [0.002, 2.902, -3.847], [3.778, 0.726, -3.848], [2.515, 2.904, -3.856], [1.259, 0.727, -2.313], [0.0, 2.907, -2.313], [3.777, 0.727, -2.313], [2.518, 2.907, -2.313], [2.518, 1.454, -1.799], [1.259, 3.634, -1.799], [0.0, 1.454, -1.799], [-1.259, 3.634, -1.799], [2.518, 1.454, -0.257], [1.259, 3.634, -0.257], [0.0, 1.454, -0.257], [-1.259, 3.634, -0.257], [-1.259, 2.18, 0.257], [-2.518, 4.361, 0.257], [1.259, 2.18, 0.257], [0.0, 4.361, 0.257], [-1.259, 2.18, 1.799], [-2.518, 4.361, 1.799], [1.259, 2.18, 1.799], [0.0, 4.361, 1.799], [0.0, 2.907, 2.313], [1.259, 0.727, 2.313], [2.518, 2.907, 2.313], [3.777, 0.727, 2.313], [0.004, 2.908, 3.851], [1.263, 0.729, 3.846], [2.522, 2.906, 3.853], [3.781, 0.727, 3.85], [0.003, 1.454, 4.358], [2.523, 1.451, 4.365], [-1.254, 3.636, 4.364], [1.262, 3.635, 4.36], [0.004, 1.457, 5.899], [2.521, 1.46, 5.911], [1.263, 3.638, 5.914], [-1.256, 3.645, 5.912], [5.04, 0.01, 6.411], [1.258, 2.18, 6.411], [-1.251, 2.187, 6.409], [2.521, 0.008, 6.423], [3.776, 2.201, 7.974], [5.034, 0.006, 7.975], [1.269, 2.184, 7.973], [0.006, 4.37, 8.02], [2.519, 2.915, 8.468], [1.249, 0.732, 8.479], [3.788, 0.754, 8.476], [0.011, 2.9, 8.477], [0.003, 4.364, 10.258], [-0.0, 1.454, 10.313], [2.517, 2.907, 10.53], [1.672, 1.442, 11.483], [-0.829, 2.907, 11.484], [4.19, 0.009, 11.485], [0.808, 2.915, 12.604], [0.864, 0.022, 12.604], [3.366, 1.422, 12.605], [-0.001, 4.358, 14.772], [-0.001, 1.451, 14.769], [2.516, 2.904, 14.763], [0.837, 2.903, 16.934], [-1.683, 4.356, 16.934], [3.353, 1.451, 16.934], [1.675, 4.358, 18.051], [1.675, 1.451, 18.051], [-0.842, 2.905, 18.051], [-0.002, 4.358, 19.168], [-0.002, 1.451, 19.168], [2.515, 2.905, 19.168], [0.836, 2.903, 21.33], [-1.682, 4.356, 21.33], [3.354, 1.449, 21.33], [-0.006, 4.35, 23.497], [-0.006, 1.443, 23.496], [2.512, 2.896, 23.497], [1.671, 4.351, 24.613], [1.672, 1.444, 24.613], [-0.846, 2.898, 24.613], [0.833, 2.896, 25.731], [-1.685, 4.352, 25.731], [3.353, 1.444, 25.731], [-0.007, 4.351, 27.888], [-0.007, 1.444, 27.898], [2.511, 2.897, 27.892]]}, "structure_relaxed_in_r2scan": {"lattice_angstrom": [[5.035, 0.0, 0.0], [-2.518, 4.361, 0.0], [2.504, -1.448, 42.563]], "species": ["V", "V", "V", "C", "C", "C", "V", "V", "V", "C", "C", "C", "C", "C", "C", "C", "C", "C", "C", "C", "C", "C", "C", "C", "C", "C", "C", "C", "C", "C", "C", "C", "C", "C", "C", "C", "C", "C", "C", "C", "C", "C", "C", "C", "C", "C", "C", "C", "C", "C", "C", "C", "C", "C", "C", "C", "C", "C", "C", "C", "C", "C", "C", "C", "C", "C", "C", "C", "C", "C", "C", "C", "C", "C", "C", "C", "C", "C", "C", "C", "C", "V", "V", "V", "C", "C", "C", "V", "V", "V", "Al", "Al", "Al", "V", "V", "V", "C", "C", "C", "V", "V", "V", "Al", "Al", "Al", "V", "V", "V", "C", "C", "C", "V", "V", "V", "Al", "Al", "Al"], "cartesian_positions_angstrom": [[0.81, 2.886, -12.587], [0.855, 0.022, -12.592], [3.384, 1.414, -12.589], [-0.84, 2.899, -11.48], [4.205, -0.017, -11.479], [1.69, 1.45, -11.48], [2.525, 2.899, -10.514], [2.528, -0.007, -10.327], [0.005, 1.449, -10.262], [1.274, 0.712, -8.494], [0.004, 2.918, -8.493], [3.763, 0.714, -8.491], [2.521, 2.903, -8.454], [0.004, 1.448, -8.027], [-1.264, 3.629, -7.983], [2.52, 1.457, -7.982], [1.266, 3.62, -7.98], [-1.256, 3.634, -6.421], [0.002, 1.449, -6.428], [2.518, 1.448, -6.419], [1.259, 3.632, -6.418], [3.78, 2.178, -5.919], [0.001, -0.003, -5.917], [1.259, 2.176, -5.92], [2.52, -0.004, -5.909], [0.001, -0.001, -4.367], [-1.256, 2.177, -4.368], [1.257, 2.176, -4.371], [2.518, -0.004, -4.368], [1.26, 0.725, -3.856], [0.003, 2.903, -3.854], [3.776, 0.723, -3.854], [2.516, 2.902, -3.861], [1.259, 0.727, -2.313], [0.0, 2.907, -2.313], [3.777, 0.727, -2.313], [2.518, 2.907, -2.313], [2.518, 1.454, -1.799], [1.259, 3.634, -1.799], [0.0, 1.454, -1.799], [-1.259, 3.634, -1.799], [2.518, 1.454, -0.257], [1.259, 3.634, -0.257], [0.0, 1.454, -0.257], [-1.259, 3.634, -0.257], [-1.259, 2.18, 0.257], [-2.518, 4.361, 0.257], [1.259, 2.18, 0.257], [0.0, 4.361, 0.257], [-1.259, 2.18, 1.799], [-2.518, 4.361, 1.799], [1.259, 2.18, 1.799], [0.0, 4.361, 1.799], [0.0, 2.907, 2.313], [1.259, 0.727, 2.313], [2.518, 2.907, 2.313], [3.777, 0.727, 2.313], [0.002, 2.904, 3.855], [1.258, 0.728, 3.855], [2.517, 2.906, 3.86], [3.779, 0.726, 3.854], [-0.0, 1.453, 4.364], [2.52, 1.45, 4.365], [-1.256, 3.634, 4.363], [1.257, 3.635, 4.369], [0.002, 1.454, 5.9], [2.521, 1.454, 5.916], [1.26, 3.634, 5.922], [-1.256, 3.636, 5.914], [5.039, 0.008, 6.413], [1.255, 2.174, 6.413], [-1.249, 2.18, 6.411], [2.518, 0.002, 6.43], [3.771, 2.19, 7.974], [5.033, -0.006, 7.976], [1.269, 2.18, 7.975], [0.002, 4.363, 8.027], [2.517, 2.91, 8.451], [1.242, 0.728, 8.487], [3.788, 0.744, 8.488], [0.009, 2.893, 8.486], [-0.0, 4.364, 10.259], [-0.006, 1.459, 10.323], [2.512, 2.908, 10.511], [1.675, 1.461, 11.479], [-0.852, 2.906, 11.476], [4.196, -0.006, 11.478], [0.797, 2.909, 12.588], [0.857, 0.024, 12.591], [3.359, 1.417, 12.586], [-0.01, 4.357, 14.753], [-0.009, 1.448, 14.752], [2.51, 2.902, 14.742], [0.831, 2.902, 16.9], [-1.687, 4.354, 16.902], [3.348, 1.449, 16.9], [1.671, 4.358, 18.016], [1.67, 1.449, 18.015], [-0.846, 2.903, 18.016], [-0.006, 4.359, 19.13], [-0.006, 1.452, 19.13], [2.511, 2.905, 19.13], [0.834, 2.906, 21.284], [-1.684, 4.36, 21.283], [3.352, 1.454, 21.283], [-0.007, 4.358, 23.436], [-0.007, 1.45, 23.436], [2.512, 2.904, 23.437], [1.67, 4.354, 24.551], [1.671, 1.448, 24.55], [-0.848, 2.902, 24.549], [0.829, 2.899, 25.663], [-1.688, 4.354, 25.666], [3.348, 1.446, 25.665], [-0.008, 4.352, 27.811], [-0.01, 1.446, 27.822], [2.508, 2.898, 27.813]]}}, {"contact_face": "(0001)", "contact_strains_percent": [-1.0, -1.0], "area_angstrom2": 49.4, "formula": "C201Al14V42", "electron_barrier_eV": 4.28, "hole_barrier_eV": 1.02, "interface_energy_J_per_m2": 2.25, "k_mesh": [4, 4, 1], "largest_force_eV_per_angstrom": 0.221, "relaxation_settled": true, "thickest_mixed_layer_angstrom": 0.0, "contact_atoms": 77, "contact_atoms_over_3.6_angstrom_from_the_semiconductors": 49, "structure_from_the_learned_potential": {"lattice_angstrom": [[7.553, 0.0, 0.0], [-3.777, 6.541, 0.0], [3.398, -1.139, 38.34]], "species": ["V", "V", "V", "V", "V", "V", "V", "C", "C", "C", "C", "C", "C", "C", "V", "V", "V", "V", "V", "V", "V", "C", "C", "C", "C", "C", "C", "C", "C", "C", "C", "C", "C", "C", "C", "C", "C", "C", "C", "C", "C", "C", "C", "C", "C", "C", "C", "C", "C", "C", "C", "C", "C", "C", "C", "C", "C", "C", "C", "C", "C", "C", "C", "C", "C", "C", "C", "C", "C", "C", "C", "C", "C", "C", "C", "C", "C", "C", "C", "C", "C", "C", "C", "C", "C", "C", "C", "C", "C", "C", "C", "C", "C", "C", "C", "C", "C", "C", "C", "C", "C", "C", "C", "C", "C", "C", "C", "C", "C", "C", "C", "C", "C", "C", "C", "C", "C", "C", "C", "C", "C", "C", "C", "C", "C", "C", "C", "C", "C", "C", "C", "C", "C", "C", "C", "C", "C", "C", "C", "C", "C", "C", "C", "C", "C", "C", "C", "C", "C", "C", "C", "C", "C", "C", "C", "C", "C", "C", "C", "C", "C", "C", "C", "C", "C", "C", "C", "C", "C", "C", "C", "C", "C", "C", "C", "C", "C", "C", "C", "C", "C", "C", "C", "C", "C", "C", "C", "C", "C", "C", "C", "C", "C", "C", "C", "C", "C", "C", "C", "C", "C", "V", "V", "V", "V", "V", "V", "V", "C", "C", "C", "C", "C", "C", "C", "V", "V", "V", "V", "V", "V", "V", "Al", "Al", "Al", "Al", "Al", "Al", "Al", "V", "V", "V", "V", "V", "V", "V", "C", "C", "C", "C", "C", "C", "C", "V", "V", "V", "V", "V", "V", "V", "Al", "Al", "Al", "Al", "Al", "Al", "Al"], "cartesian_positions_angstrom": [[5.038, 2.906, -12.664], [-0.395, 1.04, -12.662], [2.362, 2.005, -12.66], [-1.959, 5.676, -12.66], [2.878, 4.758, -12.642], [4.513, 0.111, -12.644], [0.168, 3.85, -12.644], [2.89, 0.426, -11.534], [0.708, 2.286, -11.535], [3.963, 6.007, -11.534], [1.26, 5.087, -11.525], [3.392, 3.229, -11.468], [-1.414, 4.172, -11.469], [5.582, 1.321, -11.47], [1.261, 0.726, -10.529], [4.505, 4.443, -10.388], [3.98, 1.68, -10.389], [-0.918, 2.605, -10.392], [2.408, 6.212, -10.299], [-0.283, 5.522, -10.298], [1.658, 3.533, -10.297], [5.034, 2.904, -8.51], [1.256, 5.086, -8.511], [3.759, 0.717, -8.475], [3.77, 5.105, -8.473], [0.015, 2.902, -8.472], [-1.279, 5.077, -8.46], [1.26, 0.729, -8.47], [6.296, 0.746, -8.46], [2.537, 2.892, -8.459], [2.512, 5.823, -8.01], [-0.01, 5.809, -8.011], [1.271, 3.627, -8.011], [5.03, 1.446, -7.988], [-1.256, 3.63, -7.988], [3.776, 3.641, -7.99], [2.513, 1.445, -7.962], [-2.524, 5.82, -7.966], [0.008, 1.454, -7.966], [5.028, 1.463, -6.413], [-0.001, 5.804, -6.425], [-1.259, 3.62, -6.414], [2.51, 5.819, -6.423], [1.257, 3.637, -6.425], [-2.526, 5.81, -6.41], [3.793, 3.634, -6.416], [-0.005, 1.464, -6.411], [2.526, 1.453, -6.409], [-0.007, 4.359, -5.912], [1.255, 6.544, -5.923], [-0.005, 0.006, -5.916], [2.519, 4.357, -5.927], [1.262, 2.182, -5.916], [2.517, -0.008, -5.915], [3.78, 2.183, -5.902], [-1.262, 2.181, -5.896], [-2.509, 4.357, -5.9], [-0.0, -0.004, -4.37], [0.003, 4.36, -4.36], [3.775, 2.179, -4.362], [1.257, 6.541, -4.372], [1.264, 2.179, -4.369], [2.521, 4.365, -4.37], [-1.259, 6.542, -4.37], [5.037, 4.363, -4.358], [-1.261, 2.178, -4.356], [5.034, 2.907, -3.85], [3.776, 5.087, -3.848], [6.295, 0.723, -3.853], [0.003, 2.904, -3.854], [-1.258, 5.09, -3.852], [1.259, 0.725, -3.85], [2.519, 2.91, -3.852], [1.262, 5.089, -3.856], [3.777, 0.723, -3.851], [5.036, 2.907, -2.313], [3.777, 5.088, -2.313], [6.294, 0.727, -2.313], [0.0, 2.907, -2.313], [-1.259, 5.088, -2.313], [1.259, 0.727, -2.313], [2.518, 2.907, -2.313], [1.259, 5.088, -2.313], [3.777, 0.727, -2.313], [-1.259, 3.634, -1.799], [-2.518, 5.814, -1.799], [0.0, 1.454, -1.799], [1.259, 3.634, -1.799], [0.0, 5.814, -1.799], [2.518, 1.454, -1.799], [3.777, 3.634, -1.799], [2.518, 5.814, -1.799], [5.036, 1.454, -1.799], [-1.259, 3.634, -0.257], [-2.518, 5.814, -0.257], [0.0, 1.454, -0.257], [1.259, 3.634, -0.257], [0.0, 5.814, -0.257], [2.518, 1.454, -0.257], [3.777, 3.634, -0.257], [2.518, 5.814, -0.257], [5.036, 1.454, -0.257], [0.0, 4.361, 0.257], [-1.259, 6.541, 0.257], [1.259, 2.18, 0.257], [2.518, 4.361, 0.257], [1.259, 6.541, 0.257], [3.777, 2.18, 0.257], [5.036, 4.361, 0.257], [0.0, 0.0, 0.257], [-1.259, 2.18, 0.257], [0.0, 4.361, 1.799], [-1.259, 6.541, 1.799], [1.259, 2.18, 1.799], [2.518, 4.361, 1.799], [1.259, 6.541, 1.799], [3.777, 2.18, 1.799], [5.036, 4.361, 1.799], [0.0, 0.0, 1.799], [-1.259, 2.18, 1.799], [1.259, 5.088, 2.313], [3.777, 0.727, 2.313], [2.518, 2.907, 2.313], [3.777, 5.088, 2.313], [6.294, 0.727, 2.313], [5.036, 2.907, 2.313], [-1.259, 5.088, 2.313], [1.259, 0.727, 2.313], [0.0, 2.907, 2.313], [1.259, 5.087, 3.853], [3.778, 0.724, 3.852], [2.515, 2.906, 3.851], [3.78, 5.085, 3.852], [6.293, 0.728, 3.852], [5.036, 2.906, 3.853], [-1.262, 5.09, 3.854], [1.261, 0.726, 3.851], [0.003, 2.902, 3.853], [2.52, 5.814, 4.357], [2.52, 1.453, 4.361], [-0.0, 5.811, 4.365], [0.001, 1.45, 4.367], [-1.255, 3.634, 4.358], [1.258, 3.634, 4.367], [-2.52, 5.815, 4.368], [3.774, 3.631, 4.363], [5.034, 1.452, 4.366], [2.517, 1.455, 5.897], [2.518, 5.816, 5.895], [-0.005, 5.816, 5.904], [-0.004, 1.455, 5.907], [1.262, 3.631, 5.904], [-2.519, 5.814, 5.91], [-1.259, 3.638, 5.899], [3.772, 3.634, 5.903], [5.036, 1.449, 5.905], [-2.52, 4.359, 6.413], [6.29, 2.182, 6.415], [1.261, 2.179, 6.414], [1.259, 6.535, 6.418], [3.775, 2.18, 6.41], [2.517, 4.364, 6.417], [0.004, 4.362, 6.411], [2.514, 0.005, 6.413], [-0.004, 0.002, 6.415], [-2.521, 4.361, 7.956], [-1.255, 2.176, 7.958], [1.254, 2.175, 7.956], [3.775, 2.182, 7.953], [2.518, -0.006, 7.954], [-0.001, 4.363, 7.954], [1.248, 6.532, 7.97], [7.554, 0.01, 7.966], [2.527, 4.355, 7.969], [5.036, 2.905, 8.453], [-0.0, 2.909, 8.455], [-1.261, 5.086, 8.455], [3.763, 0.727, 8.465], [3.781, 5.1, 8.468], [1.265, 0.733, 8.462], [6.281, 0.722, 8.468], [2.52, 2.895, 8.463], [1.265, 5.073, 8.472], [5.036, 2.914, 10.01], [-0.012, 2.906, 10.012], [-1.252, 5.085, 10.012], [1.251, 0.73, 10.036], [3.773, 0.72, 10.04], [2.526, 2.914, 10.039], [3.784, 5.098, 10.061], [6.278, 0.734, 10.059], [1.262, 5.072, 10.06], [5.014, 1.467, 10.502], [1.254, 3.609, 10.507], [-2.498, 5.823, 10.505], [-1.264, 3.636, 10.515], [0.006, 5.796, 10.522], [3.792, 3.648, 10.521], [-0.02, 1.457, 10.52], [2.515, 5.817, 10.553], [2.514, 1.454, 10.557], [1.357, 4.7, 12.342], [4.055, 5.388, 12.345], [5.881, 0.834, 12.346], [-0.738, 6.467, 12.432], [3.56, 2.692, 12.436], [0.912, 1.769, 12.435], [-1.271, 3.642, 12.574], [4.15, 1.139, 13.51], [1.402, 0.196, 13.511], [1.96, 3.049, 13.517], [2.505, 5.82, 13.569], [-0.718, 2.079, 13.576], [-0.199, 4.901, 13.578], [4.653, 3.939, 13.579], [0.887, 6.149, 14.689], [-0.178, 0.516, 14.689], [3.032, 4.258, 14.691], [5.184, 2.362, 14.707], [0.384, 3.328, 14.706], [-1.829, 5.232, 14.707], [2.506, 1.458, 14.709], [-1.273, 3.641, 16.871], [1.427, 4.58, 16.875], [-0.73, 6.452, 16.872], [0.89, 1.766, 16.871], [4.118, 5.51, 16.875], [5.743, 0.834, 16.874], [3.575, 2.706, 16.871], [-1.813, 5.193, 19.052], [0.884, 6.129, 19.056], [2.503, 1.455, 19.054], [0.344, 3.325, 19.052], [-0.194, 0.52, 19.055], [5.2, 2.389, 19.052], [3.041, 4.258, 19.055], [-0.196, 4.883, 20.192], [2.501, 5.818, 20.194], [4.12, 1.146, 20.193], [1.961, 3.014, 20.192], [1.423, 0.211, 20.192], [-0.736, 2.08, 20.191], [4.66, 3.949, 20.19], [-1.274, 3.636, 21.329], [1.423, 4.572, 21.333], [-0.734, 6.44, 21.333], [0.884, 1.769, 21.331], [4.122, 5.506, 21.33], [5.74, 0.834, 21.333], [3.581, 2.703, 21.33], [-1.817, 5.19, 23.507], [0.883, 6.128, 23.509], [2.497, 1.462, 23.508], [0.34, 3.318, 23.509], [-0.188, 0.522, 23.509], [5.197, 2.395, 23.507], [3.045, 4.259, 23.507]]}, "structure_relaxed_in_r2scan": {"lattice_angstrom": [[7.553, 0.0, 0.0], [-3.777, 6.541, 0.0], [3.424, -1.16, 38.26]], "species": ["V", "V", "V", "V", "V", "V", "V", "C", "C", "C", "C", "C", "C", "C", "V", "V", "V", "V", "V", "V", "V", "C", "C", "C", "C", "C", "C", "C", "C", "C", "C", "C", "C", "C", "C", "C", "C", "C", "C", "C", "C", "C", "C", "C", "C", "C", "C", "C", "C", "C", "C", "C", "C", "C", "C", "C", "C", "C", "C", "C", "C", "C", "C", "C", "C", "C", "C", "C", "C", "C", "C", "C", "C", "C", "C", "C", "C", "C", "C", "C", "C", "C", "C", "C", "C", "C", "C", "C", "C", "C", "C", "C", "C", "C", "C", "C", "C", "C", "C", "C", "C", "C", "C", "C", "C", "C", "C", "C", "C", "C", "C", "C", "C", "C", "C", "C", "C", "C", "C", "C", "C", "C", "C", "C", "C", "C", "C", "C", "C", "C", "C", "C", "C", "C", "C", "C", "C", "C", "C", "C", "C", "C", "C", "C", "C", "C", "C", "C", "C", "C", "C", "C", "C", "C", "C", "C", "C", "C", "C", "C", "C", "C", "C", "C", "C", "C", "C", "C", "C", "C", "C", "C", "C", "C", "C", "C", "C", "C", "C", "C", "C", "C", "C", "C", "C", "C", "C", "C", "C", "C", "C", "C", "C", "C", "C", "C", "C", "C", "C", "C", "C", "V", "V", "V", "V", "V", "V", "V", "C", "C", "C", "C", "C", "C", "C", "V", "V", "V", "V", "V", "V", "V", "Al", "Al", "Al", "Al", "Al", "Al", "Al", "V", "V", "V", "V", "V", "V", "V", "C", "C", "C", "C", "C", "C", "C", "V", "V", "V", "V", "V", "V", "V", "Al", "Al", "Al", "Al", "Al", "Al", "Al"], "cartesian_positions_angstrom": [[5.012, 2.935, -12.652], [-0.401, 1.052, -12.63], [2.33, 2.023, -12.634], [-1.97, 5.698, -12.644], [2.86, 4.78, -12.625], [4.482, 0.13, -12.625], [0.158, 3.85, -12.618], [2.869, 0.443, -11.521], [0.694, 2.29, -11.509], [3.948, 6.025, -11.525], [1.244, 5.103, -11.542], [3.378, 3.238, -11.464], [-1.43, 4.187, -11.476], [5.573, 1.338, -11.474], [1.26, 0.73, -10.513], [4.49, 4.458, -10.373], [3.976, 1.684, -10.384], [-0.936, 2.638, -10.374], [2.376, 6.224, -10.321], [-0.299, 5.506, -10.318], [1.644, 3.561, -10.295], [5.03, 2.909, -8.524], [1.259, 5.09, -8.517], [3.751, 0.717, -8.484], [3.774, 5.119, -8.478], [0.023, 2.898, -8.481], [-1.294, 5.078, -8.472], [1.257, 0.728, -8.444], [6.298, 0.763, -8.477], [2.542, 2.888, -8.473], [2.517, 5.836, -8.005], [-0.019, 5.808, -8.008], [1.272, 3.628, -8.004], [5.026, 1.45, -8.002], [-1.256, 3.633, -8.004], [3.772, 3.645, -8.0], [2.51, 1.446, -7.961], [-2.526, 5.828, -7.958], [0.011, 1.458, -7.965], [5.031, 1.46, -6.431], [-0.003, 5.807, -6.424], [-1.261, 3.628, -6.431], [2.511, 5.822, -6.423], [1.266, 3.638, -6.423], [-2.519, 5.813, -6.408], [3.783, 3.641, -6.429], [-0.004, 1.46, -6.412], [2.521, 1.456, -6.408], [-0.001, 4.356, -5.92], [1.252, 6.546, -5.922], [-0.002, 0.004, -5.912], [2.522, 4.366, -5.922], [1.259, 2.183, -5.91], [2.517, 0.0, -5.909], [3.78, 2.186, -5.912], [-1.264, 2.183, -5.911], [-2.517, 4.359, -5.91], [-0.003, -0.001, -4.369], [0.002, 4.359, -4.367], [3.776, 2.183, -4.368], [1.257, 6.541, -4.369], [1.26, 2.185, -4.366], [2.519, 4.363, -4.372], [-1.255, 6.54, -4.364], [5.036, 4.36, -4.367], [-1.261, 2.179, -4.367], [5.034, 2.908, -3.852], [3.775, 5.089, -3.856], [6.293, 0.725, -3.854], [-0.001, 2.906, -3.853], [-1.259, 5.086, -3.855], [1.257, 0.727, -3.858], [2.518, 2.912, -3.855], [1.261, 5.088, -3.858], [3.778, 0.729, -3.855], [5.036, 2.907, -2.313], [3.777, 5.088, -2.313], [6.294, 0.727, -2.313], [0.0, 2.907, -2.313], [-1.259, 5.088, -2.313], [1.259, 0.727, -2.313], [2.518, 2.907, -2.313], [1.259, 5.088, -2.313], [3.777, 0.727, -2.313], [-1.259, 3.634, -1.799], [-2.518, 5.814, -1.799], [0.0, 1.454, -1.799], [1.259, 3.634, -1.799], [0.0, 5.814, -1.799], [2.518, 1.454, -1.799], [3.777, 3.634, -1.799], [2.518, 5.814, -1.799], [5.036, 1.454, -1.799], [-1.259, 3.634, -0.257], [-2.518, 5.814, -0.257], [0.0, 1.454, -0.257], [1.259, 3.634, -0.257], [0.0, 5.814, -0.257], [2.518, 1.454, -0.257], [3.777, 3.634, -0.257], [2.518, 5.814, -0.257], [5.036, 1.454, -0.257], [0.0, 4.361, 0.257], [-1.259, 6.541, 0.257], [1.259, 2.18, 0.257], [2.518, 4.361, 0.257], [1.259, 6.541, 0.257], [3.777, 2.18, 0.257], [5.036, 4.361, 0.257], [0.0, 0.0, 0.257], [-1.259, 2.18, 0.257], [0.0, 4.361, 1.799], [-1.259, 6.541, 1.799], [1.259, 2.18, 1.799], [2.518, 4.361, 1.799], [1.259, 6.541, 1.799], [3.777, 2.18, 1.799], [5.036, 4.361, 1.799], [0.0, 0.0, 1.799], [-1.259, 2.18, 1.799], [1.259, 5.088, 2.313], [3.777, 0.727, 2.313], [2.518, 2.907, 2.313], [3.777, 5.088, 2.313], [6.294, 0.727, 2.313], [5.036, 2.907, 2.313], [-1.259, 5.088, 2.313], [1.259, 0.727, 2.313], [0.0, 2.907, 2.313], [1.259, 5.087, 3.855], [3.775, 0.727, 3.854], [2.518, 2.903, 3.855], [3.777, 5.087, 3.855], [6.296, 0.727, 3.854], [5.036, 2.906, 3.855], [-1.261, 5.088, 3.854], [1.258, 0.728, 3.853], [0.001, 2.904, 3.854], [2.518, 5.815, 4.368], [2.516, 1.45, 4.372], [-0.001, 5.814, 4.368], [-0.0, 1.452, 4.372], [-1.258, 3.634, 4.369], [1.26, 3.634, 4.366], [-2.52, 5.816, 4.37], [3.776, 3.633, 4.368], [5.036, 1.45, 4.367], [2.519, 1.453, 5.913], [2.517, 5.808, 5.915], [0.001, 5.812, 5.911], [-0.0, 1.452, 5.914], [1.263, 3.631, 5.909], [-2.52, 5.811, 5.911], [-1.258, 3.629, 5.911], [3.776, 3.628, 5.911], [5.036, 1.449, 5.91], [-2.519, 4.358, 6.422], [6.293, 2.175, 6.427], [1.26, 2.178, 6.426], [1.259, 6.537, 6.429], [3.779, 2.175, 6.428], [2.521, 4.355, 6.433], [0.002, 4.357, 6.421], [2.515, -0.002, 6.422], [-0.002, -0.002, 6.428], [-2.518, 4.356, 7.966], [-1.261, 2.179, 7.971], [1.26, 2.18, 7.968], [3.777, 2.177, 7.972], [2.517, -0.001, 7.966], [-0.0, 4.355, 7.964], [1.257, 6.533, 7.982], [7.55, -0.0, 7.982], [2.522, 4.356, 7.985], [5.033, 2.905, 8.477], [0.001, 2.903, 8.474], [-1.259, 5.086, 8.468], [3.77, 0.72, 8.481], [3.782, 5.089, 8.484], [1.259, 0.733, 8.482], [6.287, 0.725, 8.482], [2.523, 2.899, 8.487], [1.26, 5.076, 8.482], [5.04, 2.917, 10.028], [-0.012, 2.907, 10.027], [-1.253, 5.08, 10.021], [1.254, 0.731, 10.057], [3.778, 0.72, 10.053], [2.524, 2.912, 10.059], [3.791, 5.098, 10.068], [6.28, 0.733, 10.063], [1.258, 5.07, 10.064], [5.009, 1.472, 10.532], [1.255, 3.602, 10.537], [-2.487, 5.83, 10.532], [-1.26, 3.636, 10.504], [0.002, 5.789, 10.538], [3.796, 3.648, 10.544], [-0.024, 1.465, 10.539], [2.514, 5.815, 10.58], [2.52, 1.453, 10.583], [1.391, 4.686, 12.379], [4.066, 5.403, 12.378], [5.898, 0.808, 12.356], [-0.724, 6.454, 12.43], [3.563, 2.688, 12.445], [0.925, 1.735, 12.435], [-1.27, 3.641, 12.572], [4.165, 1.133, 13.522], [1.419, 0.183, 13.534], [1.97, 3.033, 13.537], [2.522, 5.808, 13.602], [-0.704, 2.08, 13.569], [-0.182, 4.886, 13.584], [4.674, 3.927, 13.582], [0.906, 6.132, 14.684], [-0.169, 0.52, 14.678], [3.061, 4.241, 14.686], [5.213, 2.346, 14.693], [0.39, 3.318, 14.69], [-1.817, 5.214, 14.703], [2.531, 1.435, 14.712], [-1.262, 3.628, 16.861], [1.439, 4.564, 16.861], [-0.72, 6.434, 16.861], [0.895, 1.758, 16.863], [4.131, 5.504, 16.865], [5.754, 0.821, 16.864], [3.596, 2.694, 16.864], [-1.792, 5.182, 19.025], [0.905, 6.117, 19.024], [2.524, 1.443, 19.025], [0.367, 3.314, 19.025], [-0.174, 0.511, 19.026], [5.223, 2.378, 19.025], [3.064, 4.247, 19.024], [-0.182, 4.876, 20.16], [2.516, 5.81, 20.16], [4.134, 1.138, 20.159], [1.977, 3.006, 20.16], [1.436, 0.204, 20.16], [-0.72, 2.073, 20.161], [4.674, 3.941, 20.16], [-1.268, 3.634, 21.295], [1.429, 4.57, 21.295], [-0.73, 6.437, 21.294], [0.889, 1.767, 21.294], [4.126, 5.504, 21.295], [5.743, 0.832, 21.295], [3.587, 2.7, 21.294], [-1.803, 5.188, 23.459], [0.898, 6.123, 23.459], [2.518, 1.452, 23.457], [0.357, 3.317, 23.459], [-0.183, 0.516, 23.456], [5.213, 2.389, 23.456], [3.06, 4.248, 23.456]]}}], "notes_on_the_results": {"notes": ["the search could add or remove atoms at the chemical potentials given, as if from a reservoir, and the interface energy includes what that gained; had the two crystals been their only source, with pure elements left over, the same cells would give 3.48 J/m², or less if those elements reacted in turn"]}, "run_times": ["structure search with the learned potential PET-MAD, 2 runs (117 to 257 atoms): 732 to 1,601 s each on 16 vCPUs (AMD EPYC, Intel Xeon).", "r²SCAN relaxation in our DFT code, 2 runs (117 to 257 atoms): 167 to 396 s each on 16 vCPUs (AMD EPYC).", "r²SCAN single point in our DFT code (117 atoms): 513 s on 16 vCPUs (Intel Xeon).", "r²SCAN single point in our DFT code (257 atoms): 157 s on 16 vCPUs (AMD EPYC)."]}